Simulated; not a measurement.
{"material": "amorphous SiO₂/largely crystalline HfO₂ with an oxide layer of 50% Be and 50% Sn", "family": "dipole layers between amorphous silica and largely crystalline hafnia", "design": {"dopant": "Sn", "codopant": "Be", "share": 50}, "added_cations_1e14_per_cm2": {"Be": 3.63, "Sn": 3.63}, "method": "Learned potentials made this structure. NEP89 quenched the two films, and PET-MAD relaxed them, and then, with every mass set to 25 u, melted the middle of the stack at 5000 K, held it at 3200 K for 4.5 ps, cooled it to 1400 K in 9 ps and then to 100 K, and relaxed it. r²SCAN at 500 eV (PAW, Γ point, dipole correction) then relaxed it for up to 12 steps, towards 0.12 eV/Å. Atoms tagged 0 stayed where the potentials put them, and those tagged 2 moved as one body. The undoped stacks' and crystalline oxides' values were calculated beforehand in the DFT code, with the same PAW files. A threshold shift is the vacuum step of a blank, which is the same stack with a layer of HfO₂, less this stack's.", "check_against_measurements": "This method missed its check: for six elements, differences between mean shifts were 0.32 V off, where 0.25 was allowed and predicting no change gives 0.44. That supports a large change's direction, and not its size. The other quantities are unchecked. No measured shift was compared for Be. No measured shift was compared for Sn.", "limits": "There is no silicon channel, gate metal or fixed charge, and the layer was put at the interface by hand. The potentials have no explicit long-range electrostatics. PET-MAD's energies favour large dipoles more than r²SCAN's do, so it probably exaggerates differences between layers. The slab's free faces can set its gap. The melt's height is fixed by an assumed volume for each oxide, which the added thickness mostly repeats.", "note": "This is one small glass. Its step scatters from glass to glass by 0.6 to 1.2 V, depending on the layer, so only the mean of many is a prediction. A state's shares are as the DFT code divides it among the atoms, and another division would give other shares.", "zero_of_the_shifts": "The blank only adds HfO₂ to HfO₂, which should shift nothing, yet its vacuum step lies 0.26 ± 0.05 V from that of the stack with no layer, for an unknown cause. So the zero of these shifts is unsure by about that much, and those from the blank were mostly more negative than the measured ones.", "threshold_shift_of_all_cells_V": {"mean": -0.002, "standard_error": 0.074, "cells": 120, "mean_from_the_stack_with_no_layer": 0.257}, "r2SCAN": {"vacuum_step_hafnia_less_silica_eV": -2.484, "slab_gap_eV": 2.058, "highest_filled_state_shares": {"Si": 0.04, "O": 0.94, "Hf": 0.0, "Be": 0.02, "Sn": 0.0}, "lowest_empty_state_shares": {"Si": 0.02, "O": 0.58, "Hf": 0.1, "Be": 0.01, "Sn": 0.28}, "threshold_shift_V": 0.944, "largest_force_left_eV_per_angstrom": 0.058, "dopants": {"Be": {"effective_coordination_number": 3.28, "oxygen_bond_angstrom": 1.58, "share_of_its_oxygens_on_Si": 0.31, "share_of_its_oxygens_on_Hf": 0.69}, "Sn": {"effective_coordination_number": 4.61, "oxygen_bond_angstrom": 2.004, "share_of_its_oxygens_on_Si": 0.4, "share_of_its_oxygens_on_Hf": 0.6}}, "Si_O_Si_bridges": 38, "oxygens_on_one_Si": 20, "O_O_bonds": 0}, "structure_from_the_learned_potentials": {"cell_angstrom": [10.5, 10.5, 29.0], "elements": "Si O Si O O O O Si Si Si O Si Si O O O O O Si O O O Si Si O O Si O O Si Si O Si O O O O O Si O O Si O O O O O Si Si O O O O Si Si O O O O O O Si Si O O O O Si O Si O O O Hf Hf O Hf Hf O Hf Hf O O O O O O O O O Hf Hf Hf O O O O O O O Hf Hf Hf Hf O O O O Hf O O O Hf O O Hf O O O O O Hf O O O O O Hf O O O O Hf O Hf Hf Hf Hf O O O O O Hf O O Be O O O Sn Sn Sn Sn O O O Be O O O O Be Be", "tags": "11111001000011011001110101010110000100111000010100101100000111001011101122211121121121111122211112121112121211111212221211212212111211111211122111111111111111111111", "positions_angstrom": [[5.596, 7.733, 10.912], [1.27, 5.31, 15.298], [1.036, 3.635, 10.593], [2.381, 2.984, 11.282], [7.005, 0.669, 9.492], [4.228, 0.771, 6.114], [3.615, 0.023, 8.468], [0.557, 6.557, 10.174], [8.544, 1.323, 6.23], [1.654, 8.799, 6.734], [7.317, 7.693, 6.211], [6.32, 3.353, 6.266], [9.375, 7.233, 12.569], [7.391, 3.095, 10.022], [10.498, 6.438, 8.655], [7.143, 7.535, 10.672], [10.03, 7.434, 11.088], [3.289, 8.769, 6.565], [4.272, 9.977, 7.084], [5.222, 9.293, 11.186], [10.035, 2.996, 11.014], [4.065, 5.537, 15.25], [1.027, 1.058, 5.945], [6.315, 2.148, 9.28], [3.034, 5.487, 8.131], [4.82, 2.443, 9.962], [7.544, 6.204, 6.854], [9.406, 8.704, 13.366], [8.376, 9.32, 8.094], [3.95, 3.39, 10.942], [8.51, 3.798, 10.899], [3.107, 3.1, 7.24], [0.102, 6.146, 7.075], [7.594, 2.522, 5.681], [7.888, 10.376, 5.814], [10.445, 0.714, 12.532], [9.104, 5.886, 6.547], [1.35, 9.315, 8.276], [10.39, 9.993, 17.365], [9.596, 10.439, 10.184], [0.793, 5.162, 10.971], [2.081, 4.222, 7.775], [1.308, 1.248, 7.551], [0.946, 4.78, 6.768], [2.177, 1.953, 5.167], [2.333, 2.238, 18.986], [8.712, 1.345, 7.874], [5.468, 10.12, 12.536], [7.343, 9.203, 6.814], [6.665, 4.953, 6.273], [8.063, 3.379, 12.487], [1.139, 9.95, 5.687], [5.863, 1.155, 12.189], [3.411, 6.226, 9.55], [8.544, 0.18, 8.998], [5.803, 9.532, 7.206], [6.145, 2.661, 7.744], [0.892, 7.412, 6.426], [7.179, 6.339, 8.432], [8.616, 5.288, 10.478], [1.281, 3.562, 9.017], [0.44, 10.492, 11.117], [2.012, 0.276, 8.662], [4.918, 3.121, 5.429], [2.501, 5.727, 13.018], [10.025, 1.533, 5.585], [1.541, 0.707, 10.143], [1.4, 6.309, 14.024], [3.834, 4.951, 10.503], [3.613, 2.255, 5.94], [4.65, 7.236, 9.653], [6.661, 9.537, 13.455], [2.083, 9.72, 21.984], [9.089, 8.049, 23.114], [0.35, 5.612, 21.506], [5.179, 7.601, 17.678], [9.123, 2.778, 20.947], [7.006, 7.765, 17.09], [9.098, 4.623, 22.012], [4.406, 5.448, 13.243], [5.161, 8.239, 19.497], [7.34, 6.804, 23.242], [0.328, 3.176, 14.332], [7.472, 1.061, 20.474], [5.587, 1.657, 22.689], [7.017, 2.791, 17.407], [7.778, 5.734, 19.494], [0.995, 3.518, 16.968], [5.295, 2.068, 18.888], [7.37, 8.42, 19.063], [3.83, 0.322, 22.521], [7.331, 0.321, 22.533], [5.586, 8.057, 23.108], [8.761, 6.658, 17.454], [3.85, 3.772, 20.51], [0.355, 6.329, 19.608], [0.275, 1.305, 20.618], [3.842, 9.244, 23.824], [6.264, 4.5, 14.29], [9.09, 1.653, 22.704], [0.45, 2.126, 18.346], [3.623, 0.59, 18.677], [0.868, 9.487, 13.866], [3.85, 5.616, 21.504], [6.661, 5.579, 16.536], [2.089, 1.657, 22.686], [9.203, 3.138, 18.775], [2.078, 7.15, 21.308], [7.118, 0.808, 18.417], [3.815, 1.168, 20.746], [0.078, 8.685, 18.363], [4.54, 4.011, 17.101], [2.127, 2.771, 20.993], [5.6, 4.63, 22.001], [1.236, 0.386, 17.586], [0.329, 0.319, 22.531], [5.58, 7.149, 21.302], [3.839, 6.802, 23.245], [9.276, 0.568, 17.995], [0.335, 9.239, 23.833], [8.0, 1.351, 14.261], [9.132, 7.417, 19.24], [7.329, 9.242, 23.833], [3.809, 6.552, 19.695], [2.099, 4.627, 22.003], [0.34, 6.798, 23.251], [7.288, 3.578, 20.632], [7.355, 5.614, 21.504], [0.414, 3.747, 20.471], [1.195, 9.3, 11.886], [4.025, 0.479, 16.799], [5.588, 9.722, 21.972], [8.056, 9.671, 14.76], [9.083, 4.528, 15.869], [2.672, 4.819, 16.685], [8.132, 4.541, 17.764], [5.513, 2.732, 20.927], [2.086, 8.052, 23.113], [5.524, 10.173, 18.955], [7.636, 7.68, 15.186], [2.27, 6.425, 17.58], [9.092, 7.146, 21.306], [9.083, 9.716, 21.987], [2.047, 7.461, 19.194], [10.034, 9.694, 15.778], [4.124, 10.02, 13.456], [7.706, 6.401, 9.816], [1.73, 7.833, 14.453], [8.021, 6.391, 12.887], [2.104, 7.061, 10.049], [7.879, 5.702, 14.733], [9.551, 2.253, 13.33], [3.687, 0.728, 14.919], [6.306, 2.558, 13.484], [3.215, 9.14, 19.264], [7.226, 9.841, 16.656], [4.749, 3.601, 12.368], [0.175, 4.087, 15.57], [1.793, 0.507, 14.661], [5.131, 6.915, 12.274], [10.4, 6.28, 13.428], [4.908, 2.241, 14.835], [5.492, 2.991, 17.675], [5.318, 4.888, 15.993]]}, "structure_after_r2SCAN": {"cell_angstrom": [10.5, 10.5, 29.0], "elements": "Si O Si O O O O Si Si Si O Si Si O O O O O Si O O O Si Si O O Si O O Si Si O Si O O O O O Si O O Si O O O O O Si Si O O O O Si Si O O O O O O Si Si O O O O Si O Si O O O Hf Hf O Hf Hf O Hf Hf O O O O O O O O O Hf Hf Hf O O O O O O O Hf Hf Hf Hf O O O O Hf O O O Hf O O Hf O O O O O Hf O O O O O Hf O O O O Hf O Hf Hf Hf Hf O O O O O Hf O O Be O O O Sn Sn Sn Sn O O O Be O O O O Be Be", "tags": "11111001000011011001110101010110000100111000010100101100000111001011101122211121121121111122211112121112121211111212221211212212111211111211122111111111111111111111", "positions_angstrom": [[5.666, 7.836, 10.867], [1.444, 5.489, 15.278], [1.092, 3.712, 10.609], [2.443, 3.068, 11.29], [7.02, 0.694, 9.507], [4.228, 0.771, 6.114], [3.615, 0.023, 8.468], [0.602, 6.616, 10.149], [8.544, 1.323, 6.23], [1.654, 8.799, 6.734], [7.317, 7.693, 6.211], [6.32, 3.353, 6.266], [9.499, 7.393, 12.565], [7.458, 3.126, 9.997], [10.498, 6.438, 8.655], [7.211, 7.653, 10.605], [10.093, 7.52, 11.056], [3.289, 8.769, 6.565], [4.272, 9.977, 7.084], [5.302, 9.388, 11.195], [10.081, 3.088, 11.042], [4.229, 5.698, 15.223], [1.027, 1.058, 5.945], [6.352, 2.182, 9.284], [3.034, 5.487, 8.131], [4.873, 2.508, 9.983], [7.544, 6.204, 6.854], [9.486, 8.878, 13.336], [8.376, 9.32, 8.094], [4.012, 3.471, 10.949], [8.545, 3.875, 10.872], [3.107, 3.1, 7.24], [0.102, 6.146, 7.075], [7.594, 2.522, 5.681], [7.888, 10.376, 5.814], [10.514, 0.834, 12.511], [9.104, 5.886, 6.547], [1.35, 9.315, 8.276], [10.547, 10.188, 17.326], [9.603, 10.475, 10.195], [0.854, 5.24, 10.981], [2.081, 4.222, 7.775], [1.308, 1.248, 7.551], [0.946, 4.78, 6.768], [2.177, 1.953, 5.167], [2.522, 2.422, 18.975], [8.712, 1.345, 7.874], [5.534, 10.24, 12.531], [7.343, 9.203, 6.814], [6.665, 4.953, 6.273], [8.109, 3.495, 12.469], [1.139, 9.95, 5.687], [5.996, 1.256, 12.176], [3.454, 6.279, 9.517], [8.544, 0.18, 8.998], [5.803, 9.532, 7.206], [6.145, 2.661, 7.744], [0.892, 7.412, 6.426], [7.179, 6.339, 8.432], [8.643, 5.365, 10.464], [1.289, 3.588, 9.033], [0.46, 10.554, 11.11], [2.012, 0.276, 8.662], [4.918, 3.121, 5.429], [2.64, 5.955, 12.999], [10.025, 1.533, 5.585], [1.556, 0.758, 10.13], [1.553, 6.524, 14.029], [3.897, 5.03, 10.5], [3.613, 2.255, 5.94], [4.682, 7.313, 9.642], [6.666, 9.664, 13.535], [2.298, 9.917, 21.979], [9.304, 8.246, 23.109], [0.564, 5.809, 21.5], [5.377, 7.802, 17.692], [9.337, 2.976, 20.939], [7.197, 7.937, 17.084], [9.313, 4.82, 22.006], [4.519, 5.566, 13.21], [5.373, 8.444, 19.496], [7.554, 7.001, 23.237], [0.421, 3.414, 14.219], [7.676, 1.242, 20.466], [5.802, 1.854, 22.683], [7.222, 2.97, 17.415], [8.001, 5.916, 19.49], [1.179, 3.656, 16.888], [5.486, 2.262, 18.877], [7.569, 8.598, 19.07], [4.045, 0.518, 22.516], [7.546, 0.518, 22.527], [5.801, 8.254, 23.102], [8.96, 6.842, 17.446], [4.061, 3.967, 20.507], [0.569, 6.536, 19.606], [0.486, 1.497, 20.624], [4.056, 9.44, 23.819], [6.394, 4.621, 14.312], [9.304, 1.85, 22.699], [0.651, 2.312, 18.303], [3.834, 0.774, 18.673], [0.978, 9.664, 13.873], [4.064, 5.813, 21.499], [6.83, 5.739, 16.53], [2.303, 1.854, 22.681], [9.419, 3.345, 18.766], [2.293, 7.347, 21.302], [7.323, 0.988, 18.398], [4.021, 1.365, 20.744], [0.242, 8.884, 18.324], [4.729, 4.157, 17.059], [2.338, 2.965, 20.986], [5.814, 4.826, 21.996], [1.395, 0.576, 17.533], [0.543, 0.516, 22.526], [5.795, 7.346, 21.296], [4.054, 6.999, 23.24], [9.448, 0.763, 17.979], [0.55, 9.436, 23.827], [8.133, 1.487, 14.234], [9.342, 7.608, 19.222], [7.544, 9.439, 23.828], [4.025, 6.743, 19.694], [2.313, 4.824, 21.998], [0.554, 6.995, 23.246], [7.501, 3.767, 20.637], [7.569, 5.81, 21.499], [0.627, 3.946, 20.471], [1.238, 9.384, 11.895], [4.172, 0.603, 16.786], [5.803, 9.919, 21.967], [8.159, 9.832, 14.721], [9.262, 4.712, 15.85], [2.863, 4.968, 16.641], [8.338, 4.725, 17.747], [5.724, 2.924, 20.918], [2.3, 8.249, 23.108], [5.723, 10.371, 18.954], [7.797, 7.829, 15.176], [2.484, 6.548, 17.592], [9.307, 7.343, 21.301], [9.298, 9.913, 21.982], [2.278, 7.632, 19.177], [10.17, 9.884, 15.747], [4.149, 10.204, 13.396], [7.754, 6.479, 9.791], [1.87, 8.042, 14.498], [8.168, 6.515, 12.881], [2.144, 7.119, 9.996], [8.008, 5.848, 14.718], [9.66, 2.411, 13.276], [3.792, 0.865, 14.916], [6.404, 2.674, 13.462], [3.413, 9.332, 19.257], [7.4, 10.006, 16.658], [4.829, 3.698, 12.369], [0.344, 4.273, 15.508], [1.895, 0.723, 14.623], [5.272, 7.005, 12.242], [10.555, 6.504, 13.439], [5.032, 2.365, 14.839], [5.692, 3.167, 17.654], [5.496, 5.027, 15.939]]}, "run_times": ["melt and quench of 2 cells with the learned potential PET-MAD, 64 runs (164 atoms): 2,167 to 7,486 s each on 4 vCPUs (AMD EPYC, Intel Xeon).", "r²SCAN relaxation, 128 runs (164 atoms): 135 to 988 s each on 16 vCPUs (AMD EPYC, Intel Xeon).", "HSE06 single point, 4 runs (164 atoms): 730 to 1,393 s each on 16 vCPUs (AMD EPYC, Intel Xeon)."]}